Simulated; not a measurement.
{"formula": "Sr2Pt3O8", "space_group": "R-3m", "property": "refractive index and optical absorption", "method": {"name": "r²SCAN by independent particles, moved to HSE06's gap, without excitons, local fields, phonons or spin–orbit coupling", "program": "dft", "known_error": "In our tests on 54 crystals with direct gaps over 1.2 eV, it missed the refractive index measured below the gap by 3% on average, while Abbe numbers were about a quarter too high, and absorption near the edge was often only half the measured."}, "notes": ["The onsets share the error of HSE06's gap. We have no test on such crystals, and in our tests on nine compounds of Pd, Pt or Ir without moments, none an oxide, fluoride or chloride, HSE06 missed the measured gap by 0.3 eV on average, either way.", "Coordinates of k are in the reciprocal axes of the conventional cell."], "caution": "Some of these results are doubtful; see the notes after them.", "structure": {"cell": {"a": 6.322, "c": 16.121}, "sites": [["Sr", "6c", 0, 0, 0.3559], ["Pt", "9d", 0.5, 0, 0.5], ["O", "6c", 0, 0, 0.1082], ["O", "18h", 0.1471, 0.8529, 0.2327]], "relaxed_in": "r²SCAN", "starting_structure": "a calculated one, made by putting other elements into a structure from the Materials Project or the Crystallography Open Database and relaxing it with the learned potential PET-OMat"}, "values": {"refractive_index_at_long_wavelengths": 2.2, "electronic_permittivity": 4.84, "refractive_index_at_589_nm": 2.28, "refractive_index_at_589_nm_by_polarisation": {"across c": 2.37, "along c": 2.09}, "birefringence_at_long_wavelengths": 0.249, "birefringence_at_589_nm": 0.286, "abbe_number": null, "onset_of_direct_absorption_at_1_per_μm_eV": 3.13, "onset_above_band_gap_eV": 0.69, "onset_of_direct_absorption_at_10_per_μm_eV": 3.92, "direct_absorption_at_589_nm_per_μm": 0, "efficiency_of_an_ideal_solar_cell_0.5_μm_thick_by_direct_absorption_percent": 5.7}, "ground_state": {"method": "r²SCAN", "program": "dft", "energy_above_hull_meV_per_atom": 0, "magnetic_order": "none"}, "notes_on_the_results": {"notes": ["Every transition is moved up by 1.46 eV, which makes the least direct gap 2.60 eV, as in HSE06. The band gap in HSE06 is 2.44 eV, and without phonons nothing is absorbed between the two.", "The transition across r²SCAN's least direct gap, at a point near k = (0.03, 0.2, 0.03), is forbidden or nearly so: its Kane energy 2|p|²/m is under 0.01 eV. No transition at that point up to 3.0 eV higher has a mean Kane energy of 1 eV.", "Direct absorption that is under 1 per μm, but can still matter in a thick piece, begins at the least direct gap of 2.60 eV.", "Some polarisation reaches 1 per μm at 2.64 eV, but from 2.76 to 3.04 eV none does, and only at 3.35 eV do they all. By axis, it is first reached at 2.64 eV across c and 3.35 eV along c. In between, the strongest absorption falls back to 0.81 per μm, at 3.28 eV.", "Up to 10 eV, the mean ε₂, smoothed, has 5 peaks, of which the lowest in energy and the most prominent are 1.2 at 4.0 eV, 7.9 at 5.9 eV, 6.8 at 6.7 eV and 5.4 at 7.6 eV.", "The mean index rises by 0.0821 from 656 to 486 nm, for an Abbe number of 15.6, which doesn't count, since the crystal absorbs at or near those wavelengths.", "Sunlight (AM1.5G) offers 7.0 mA/cm² above the band gap of 2.44 eV, of which a film 500 nm thick on a mirror, with no reflection at its front, absorbs 2.9 by direct transitions. With only the radiative loss of a perfect absorber with that gap, a film's efficiency would be 5.7%. That is as uncertain as the absorption near the edge.", "The shift exceeds the gap that it corrects, so the strength of the absorption near the edge is uncertain. If p, d or f levels of Pt form a band edge, spin–orbit coupling mixes them, which can brighten a weak or forbidden transition, though not one that parity forbids, and can shrink the spread between polarisations.", "Spin–orbit coupling, which is left out, widens the least direct gap by 0.09 eV, and may move the onsets by as much.", "A weaker band lies below the main absorption, and the onset at 1 per μm may be either's.", "The remaining notes are on the crystal's structure and ground state.", "In our tests on compounds of Rh, Ir, Pd, Pt or Au with oxygen or a halogen, so narrow a gap in r²SCAN was typically 45 to 65% narrower than HSE06's, which may itself be too wide."]}, "run_times": {"this_property": ["HSE06 single point with band energies (13 atoms, 108 k-points, bands at 5 k-points): 39 s on 16 vCPUs (AMD EPYC).", "r²SCAN single point with independent-particle optics, 2 runs (13 atoms, 6×6×6 k-mesh): 18 s (1 k-point for the optics, 43 empty bands) and 10 min (65 empty bands) on 4 vCPUs (AMD EPYC).", "Together these used 52 vCPU-minutes."]}}